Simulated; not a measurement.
{"step": "Ni(CH2CHCH2)(Cp)* → Ni(cyclo[CCHCHCHCH])(CH2CHCH2)* + H*", "abbreviations": {"Cp": "cyclopentadienyl, C5H5"}, "face": "Ni₂Al₃(10-11)", "about": "Part of a network of reactions for the thermal atomic layer deposition of Ni2Al3 on itself. The slab was cut from the crystal at rev-vdW-DF2's lattice (a = 4.023, c = 4.895 Å), and is 8.5 Å thick, with its lowest 56% of atoms held and Al outermost. In rev-vdW-DF2 it had the lowest surface energy of 27 endings of 9 low-index faces that aren't polar, each in its smallest cell, at chemical potentials midway between those of the film's equilibria with its two neighbouring solids. In rev-vdW-DF2's tests of this slab with Cl, CO and an adatom, a finer k-mesh than the energies' moved an energy of adsorption by up to 0.01 eV (0.9%), a wider cell (where the site was the same) by 0.01 eV (0.9%), and more held layers by 0.04 eV (2.9%), where the percentages are of those energies' mean size.", "method": "Plane-wave PAW DFT in our DFT code. rev-vdW-DF2 made the structures and vibrations, from starts that learned potentials proposed, and r²SCAN+rVV10, optB88-vdW and RPBE are single points on those structures. optB88-vdW is close kin to rev-vdW-DF2, so their agreement shows little, and RPBE has no dispersion, so it binds large fragments too weakly. A star marks what is adsorbed. Each fragment is alone in its cell on a clean face, where a film that grows is crowded and rough. Energies are electronic, with no zero-point energy unless they say so. The slab is Al60Ni30, with its lowest 50 atoms held, in a cell of 1.21 nm² by 27.5 Å, with a dipole correction. Its k-mesh is 2×2 shifted for structures and 3×3 for energies, which are extrapolated from a Gaussian smearing of 0.2 eV. Each energy had a search for lower electronic states. rev-vdW-DF2's also tested for a magnet, and the other methods have spin only where it found one. Wavenumbers are with the slab held still, so by the reduced mass the stretch of a bond to one of its atoms is too low, by up to about half where that atom is much the lighter. Reactants and products are each at their lowest found, and apart, from runs that aren't among those timed here. For a metal complex that any cycle doses, a whole silane, H2, O2, O3 and N2O, that is only among the forms in which it lands from the gas. Free molecules and solids were relaxed in rev-vdW-DF2 too, in cells and meshes of their own, and each method has one cutoff for them and the slab. Atoms count as bonded within 1.22 times the sum of their covalent radii plus 0.1 Å, and hollows of different stacking aren't told apart.", "search": "The learned potential PET-MAD began 18 scans and 40 guesses with the bonds half made, and refined the lowest, which it also tried at 24 other places. Another learned potential climbed from 32 copies of the lowest tops. DFT tried 3 of the lowest paths, and a lower one may exist. Moves between sites and conformers are taken to be faster than the step. One calculator jumped between all these structures, which is the likely cause of any warning on its trajectory's energy.", "known_errors": ["Against 15 barriers of small molecules on Ru, Rh, Ir and NiAl, derived from measurements (three are those of functionals that match molecular beams, one of them RPBE), the mean absolute error was 0.41 eV (46% of the mean size) in rev-vdW-DF2, 0.50 (55%) in r²SCAN+rVV10, 0.35 (39%) in optB88-vdW and 0.16 (18%) in RPBE. On average rev-vdW-DF2 put the 7 from the gas 0.56 eV (77%) too low, the 5 splittings on the surface 0.29 eV (31%) too low and the 3 recombinations 0.28 eV (22%) too high. In rev-vdW-DF2, 29 differences between them of over 0.2 eV (0.87 on average) were 58% off, and 86% had the right sign. So rev-vdW-DF2 missed our pass mark (0.2 eV and 25%, with differences under 50% off and 85% right in sign). RPBE met it. Trends between faces are barely tested. No measured case had a halogen, a precursor or a large ligand, or was on Mo or a silicide.", "In all 26 whole reactions that were checked against tabulated enthalpies (of metal halides, carbonyls and RuO₄), all four methods put the way from the gaseous precursor to the film too far uphill, by a mean 1.6 to 1.9 eV a molecule (47% to 57% of the mean size). Their spread doesn't show this error, and how it's shared among the steps is unknown.", "A random 162 steps were searched again on PET-MAD alone, about three times as hard and from another seed. In rev-vdW-DF2 its top was over 0.1 eV lower (about 14% of a typical barrier) in 24, and that much higher in 11. Only 10 of the lower ones were converged saddles that lead to the products, and those were at most 0.5 eV lower.", "As a test of the program alone, VASP made r²SCAN+rVV10 single points on the same structures for 1099 steps of smaller fragments without spin. Its barriers differed from our DFT code's by a mean 0.004 eV (0.6% of their mean size), and by at most 0.03."], "outcome": "On the lowest proposed path DFT couldn't converge this step's saddle, so the barrier is only an estimate, which may be too high or too low. The top is no stationary point: DFT relaxed it with its reacting coordinates held where PET-MAD's path was highest, and with springs on any other bond within the adsorbate that was about to part. Its distances from the slab were held too, as a first relaxation slid away from that point or was otherwise unsound. ", "reaction_energy_eV": {"rev-vdW-DF2": -2.56, "r²SCAN+rVV10": -2.62, "optB88-vdW": -2.61, "RPBE": -1.93, "range": "0.69 eV, 28% of their mean size (0.06 eV without RPBE)", "signs": "agree"}, "in_rev-vdW-DF2": {"apart": {"Ni(CH2CHCH2)(Cp)*": "C to 1 Al (×2)", "Ni(cyclo[CCHCHCHCH])(CH2CHCH2)*": "Ni to 4 Al; C to 1 Al (×3)", "H*": "H to 1 Al"}, "at_the_top": {"bonds_to_the_slab_Å": {"C2–Al(s)": [2.02], "C7–Al(s)": [2.06]}, "own_bonds_Å": {"Ni1–C5": 1.95, "C2–C5": 1.51, "Ni1–C7": 2.03, "C5–C7": 1.48, "Ni1–H8": 1.65, "C7–H8": 1.19, "Ni1–C10": 2.13, "Ni1–C12": 2.12, "C10–C12": 1.44, "Ni1–C14": 2.08, "C12–C14": 1.42, "Ni1–C16": 2.04, "C14–C16": 1.44, "Ni1–C18": 2.11, "C10–C18": 1.42, "C16–C18": 1.44}, "bader_charge_e": -1.31, "bader_charges_e": {"Ni1": 0.5, "C2": -0.62, "C5": -0.1, "C7": -0.64, "C10": -0.12, "C12": -0.13, "C14": -0.11, "C16": -0.12, "C18": -0.1}, "work_function_eV": {"clean": 3.87, "with_it": 4.03}, "largest_move_of_a_slab_atom_Å": 0.45, "wavenumbers_cm-1": "21i 23 41 61 65 91 120 192 273 285 303 349 375 460 489 546 562 577 585 680 747 763 792 809 813 836 856 861 864 973 984 992 1025 1033 1038 1086 1101 1151 1235 1238 1310 1313 1326 1375 1386 1389 1411 2166 2910 2939 2964 2981 3097 3122 3129 3136 3149"}}, "notes": ["Ni(CH2CHCH2)(Cp)* is taken as it lands from the gas, with no full bond from its Ni to the slab. A form with one may be much lower, and may be the one in which it lands on another face.", "Another path has a saddle in rev-vdW-DF2, at +0.94 eV from this top."], "doubts": ["Some of these results are doubtful; see the notes after them."], "notes_on_the_results": {"doubts": ["Ni(cyclo[CCHCHCHCH])(CH2CHCH2)* has a ring that lies on the slab, and holds its Ni by only one carbon, so it's well on the way to splitting."]}, "run_times": ["a search for a fragment's poses with the learned potential PET-MAD (109 atoms): 1,379 s on 16 vCPUs (Intel Xeon).", "a search for a step's saddles with the learned potential PET-MAD (109 atoms): 2,271 s on 16 vCPUs (Intel Xeon).", "rev-vdW-DF2 search for a saddle and its ends in our DFT code, with the learned potential PET-MAD choosing the steps, 3 runs (109 atoms): 486 to 5,710 s each on 16 vCPUs (AMD EPYC, Intel Xeon).", "rev-vdW-DF2 relaxation of a slab in our DFT code (90 atoms): 31 s on 16 vCPUs (AMD EPYC).", "rev-vdW-DF2 single point on a slab in our DFT code, with a search for lower electronic states, 3 runs (90 to 109 atoms): 22 to 889 s each on 16 vCPUs (AMD EPYC, Intel Xeon).", "r²SCAN+rVV10 single point on a slab in our DFT code, with a search for lower electronic states, 2 runs (90 to 109 atoms): 209 to 217 s each on 16 vCPUs (Intel Xeon).", "optB88-vdW single point on a slab in our DFT code, with a search for lower electronic states, 2 runs (90 to 109 atoms): 123 to 252 s each on 16 vCPUs (Intel Xeon).", "RPBE single point on a slab in our DFT code, with a search for lower electronic states, 2 runs (90 to 109 atoms): 43 to 205 s each on 16 vCPUs (AMD EPYC, Intel Xeon).", "searches for saddles and their ends with a learned potential, and not DFT (109 atoms): 27 s on one shared H100.", "rev-vdW-DF2 relaxation of a held top in our DFT code, with the learned potential PET-MAD choosing the steps (109 atoms): 92 s on 16 vCPUs (AMD EPYC).", "rev-vdW-DF2 force constants of an adsorbate by finite differences in our DFT code, 4 runs (109 atoms): 477 to 1,138 s each on 16 vCPUs (AMD EPYC, Intel Xeon)."]}